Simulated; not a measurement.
{"formula": "Mn2V2O7", "space_group": "P-1", "property": "band gap", "method": {"name": "HSE06, without phonons or spin–orbit coupling", "program": "dft", "known_error": "In our tests on 44 magnetic insulators of 3d metals, HSE06 missed the measured gap, mostly an edge of absorption, by 0.7 eV on average, and was usually too wide."}, "notes": ["The least direct gap is taken within one spin.", "HSE06's band edges were sought on its k-mesh, at points where the ground state's bands lie at or near their edges, and where its own levels pointed to a narrower gap. So a place that symmetry doesn't fix is usually taken from those bands, and is only rough.", "Coordinates of k are in the reciprocal axes of the conventional cell.", "The remaining notes are on the crystal's structure and ground state.", "r²SCAN+U can choose the wrong magnetic order, or give one to a crystal that really has none."], "caution": "The crystal's structure or ground state is in some doubt; see the notes after the results.", "values": {"band_gap_eV": 2.17, "gap_type": "indirect", "valence_top_at": "near k = (0.42, 0.17, −0.25)", "conduction_bottom_at": "zone-boundary point k = (0, 0.5, 0.5)", "least_direct_gap_eV": 2.23, "least_direct_gap_at": "near k = (0.42, 0.44, 0.65)", "sizes_of_the_largest_moments_within_atomic_spheres_μB": {"Mn": 4.21, "V": 0.17}}, "measured": ["Measured on Mn2V2O7 (beta, monoclinic thortveitite-like, C2/m): band gap 1.75 eV (powder, UV-vis diffuse reflectance).", "Measured: ordered moment 5.19 μB (alpha, triclinic, single crystal, for Mn, 4 K, single-crystal neutron diffraction refinement).", "Measured on Mn2V2O7 (phase not stated): smallest direct gap 1.75 eV (film, optical, Tauc plot).", "Measured on Mn2V2O7 (phase not stated): smallest direct gap 1.75 eV (film, optical direct transition)."], "structure": {"cell": {"a": 6.876, "b": 7.95, "c": 10.893, "alpha": 86.99, "beta": 71.82, "gamma": 83.56}, "sites": [["Mn", "2i", 0.0826, 0.1377, 0.0796], ["Mn", "2i", 0.1032, 0.1142, 0.5839], ["Mn", "2i", 0.4037, 0.4064, 0.4052], ["Mn", "2i", 0.4153, 0.4075, 0.9013], ["V", "2i", 0.0552, 0.5997, 0.149], ["V", "2i", 0.0744, 0.7134, 0.6379], ["V", "2i", 0.4318, 0.8326, 0.3686], ["V", "2i", 0.4342, 0.8479, 0.8709], ["O", "2i", 0.0053, 0.3913, 0.2052], ["O", "2i", 0.0274, 0.72, 0.2732], ["O", "2i", 0.0592, 0.9039, 0.7141], ["O", "2i", 0.1198, 0.33, 0.9304], ["O", "2i", 0.1217, 0.3062, 0.4228], ["O", "2i", 0.181, 0.8902, 0.465], ["O", "2i", 0.1883, 0.9136, 0.963], ["O", "2i", 0.3008, 0.591, 0.5617], ["O", "2i", 0.3077, 0.5816, 0.0536], ["O", "2i", 0.3961, 0.1812, 0.0433], ["O", "2i", 0.4025, 0.1815, 0.5429], ["O", "2i", 0.4464, 0.6706, 0.7883], ["O", "2i", 0.4535, 0.647, 0.2935], ["O", "2i", 0.4888, 0.9893, 0.2482]], "relaxed_in": "r²SCAN+U (U = 1.7 eV on Mn and 1 eV on V)", "starting_structure": "a calculated one from the Materials Project"}, "ground_state": {"method": "r²SCAN+U", "program": "dft", "energy_above_hull_meV_per_atom": 0, "band_gap_eV": 1.26, "magnetic_order": "ferromagnetic", "kind_of_order_is_decided_in_this_method": false}, "notes_on_the_results": {"notes": ["Both edges belong to the majority spin.", "The remaining notes are on the crystal's structure and ground state.", "The magnetic order is undecided, since the lowest states are too close to rank with confidence.", "The gap depends on the order: in r²SCAN+U and on the same k-points, another state, with opposed spins and no net moment, has a gap that is 0.23 eV wider."]}, "run_times": {"this_property": ["HSE06 single point with band energies (44 atoms, 18 k-points, bands at 10 k-points, spin-polarised): 3.6 min on 32 vCPUs (AMD EPYC)."]}}